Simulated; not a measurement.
{"formula": "Y2Ir2O7", "space_group": "Fd-3m", "property": "orbital make-up of the electronic states", "method": {"name": "r²SCAN, with Löwdin's projections of the states", "program": "our DFT code", "known_error": "In our tests on 61 crystals, our DFT code and VASP agreed within 0.05 eV on a centre and 1 point on a share nine times in ten, but another choice of orbitals often changes a share by 10 to 60% of itself, and typically moves a centre by 0.1 eV, or by 0.3 for an early metal's d and 0.7 for a metal's p."}, "notes": ["Our DFT code projects the states on free atoms' orbitals, made orthogonal by Löwdin's method, and our own script averages over energy, so counts and shares are approximate.", "A shell's centre is the mean energy of the middle 80% of its filled states, over all its element's atoms, and its marks are the means around their 10% and 90% points. Its count includes its share of the bonds, so a formally empty shell has one too.", "What a shell has below the lowest energy that is counted, as in the 2s bands of N, O and F, is left out, so its count can be short.", "Energies are from the Fermi level, and states are counted down to −12 eV. A shell may have gaps between its marks, so its centre is a mean and needn't be a level. Weight in a distant band can pull a mark far out, and the centre too.", "Densities of states are of both spins, and are converged to about 5%, except beside narrow peaks and in dips. Those at the Fermi level are averaged over about 0.1 eV, so beside a steep edge they take in its tail.", "The rest of the states lies in shells that aren't named, such as most elements' outer s, or in no orbital, as between the atoms. Most metals' empty p shells aren't projected on, so their neighbours' counts and shares take in part of that weight.", "The d shell of Y is wide enough to take in part of the neighbours' states, so its weight in the filled states and at the Fermi level can be too high.", "These states are calculated without spin–orbit coupling, which would split Ir 5d.", "The remaining notes are on the crystal's structure and ground state.", "Without a U, r²SCAN can turn an insulating oxide or halide with moments into a metal.", "The magnetic orders were compared without spin–orbit coupling, which is strong on Ir, and can change which is lowest.", "r²SCAN can give a metal moments that are too large, or that the real one lacks, and can choose the wrong order."], "caution": "The crystal's structure or ground state is in some doubt; see the notes after the results.", "values": {"filled_shells": {"Y 4d": {"electrons_per_atom": 1.1, "centre_eV": -4.71, "lower_mark_eV": -6.8, "upper_mark_eV": -2.2}, "Ir 5d": {"electrons_per_atom": 6.7, "centre_eV": -3.24, "lower_mark_eV": -7.3, "upper_mark_eV": -0.4}, "O 2p": {"electrons_per_atom": 4.9, "centre_eV": -4.47, "lower_mark_eV": -7.1, "upper_mark_eV": -2.0}}, "states_at_the_fermi_level_per_eV_per_atom": 0.25, "mean_states_per_eV_per_atom_in_ranges_from_the_fermi_level": {"−1.5 to 0 eV": 0.57, "−0.3 to 0 eV": 0.38, "0 to 0.3 eV": 0.15, "0 to 1.5 eV": 0.12}, "shares_at_the_fermi_level_percent": {"Ir 5d": 66, "O 2p": 29, "Y 4d": 3, "the rest": 2}, "states_at_the_fermi_level_per_eV_per_atom_of_its_element": {"Y 4d": 0.034, "Ir 5d": 0.9, "O 2p": 0.11}}, "structure": {"origin_choice": 2, "cell": {"a": 10.164}, "sites": [["Y", "16c", 0, 0, 0], ["Ir", "16d", 0.5, 0.5, 0.5], ["O", "8a", 0.125, 0.125, 0.125], ["O", "48f", 0.4128, 0.125, 0.125]], "relaxed_in": "r²SCAN", "starting_structure": "a calculated one from the Materials Project"}, "ground_state": {"method": "r²SCAN", "program": "our DFT code", "energy_above_hull_meV_per_atom": 0, "magnetic_order": "ferromagnetic"}, "notes_on_the_results": {"notes": ["Within 1.5 eV of the Fermi level the density of states, per eV and atom and averaged over about 0.1 eV, is highest (0.85) at −0.75 eV. It stays above half of that from −1.13 to −0.18 eV. Within 1.5 eV of the Fermi level it is lowest (0.000) at the upper end of that range.", "The remaining notes are on the crystal's structure and ground state.", "The Ir ions lie on a symmetry axis and, by a rough count from the net moment, may have their d level partly filled, and no run started from a Jahn–Teller distortion that alternates from ion to ion. So r²SCAN could have missed a gap that needs such a distortion, or an order of the orbitals or charges.", "Spin–orbit coupling takes the ground state's density of states at the Fermi level from 0.25 to 0.39 per eV per atom.", "Spin–orbit coupling takes the ground state's largest spin moment from 0.50 to 0.26 μB."]}, "run_times": {"this_property": ["Our DFT code, r²SCAN single point with density of states (22 atoms, 6×6×6 k-mesh, 11×11×11 k-mesh for the density of states, spin-polarised): 36 s on 16 vCPUs (Intel Xeon)."]}}